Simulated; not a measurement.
{"formula": "ThOsSi3", "space_group": "I4mm", "property": "Bader charges", "method": {"name": "r²SCAN, with Bader's analysis of the density", "program": "our DFT code", "known_error": "In our tests on over 100 crystals, our DFT code's and VASP's mean charges of an element differed by 0.01 e in the median, and by about 0.3 e at most, in perchlorates, where our DFT code's match a calculation with all the electrons."}, "notes": ["Sites are numbered by element in the order of the structure's list, and are given only where an element's atoms differ by 0.05 e or more.", "A Bader charge is not an oxidation state: in a salt it's usually smaller, and in an alloy it also counts how the atoms share the space.", "Our own script averages the atoms' charges, and gives any maximum of the density on a bond between two like atoms of a non-metal or metalloid to those atoms.", "Electrons between the atoms, as in an electride, count as an atom's unless the density has a maximum there.", "The values leave out spin–orbit coupling."], "values": {"mean_charges_e": {"Th": 1.87, "Os": -2.09, "Si": 0.08}, "charges_of_unlike_sites_e": {"Si1": -0.43, "Si2": 0.33}, "mean_basin_volumes_Å3": {"Th": 21.0, "Os": 23.8, "Si": 14.9}}, "structure": {"cell": {"a": 4.241, "c": 9.961}, "sites": [["Th", "2a", 0, 0, 0], ["Os", "2a", 0, 0, 0.3388], ["Si", "2a", 0, 0, 0.575], ["Si", "4b", 0, 0.5, 0.2311]], "relaxed_in": "r²SCAN", "starting_structure": "a calculated one from the Materials Project"}, "ground_state": {"method": "r²SCAN", "program": "our DFT code", "energy_above_hull_meV_per_atom": 0, "magnetic_order": "none"}, "run_times": {"this_property": ["Our DFT code, r²SCAN single point with Bader charges (5 atoms, 972 k-points): 16 s on 4 vCPUs (Intel Xeon)."]}}